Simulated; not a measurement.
{"material": "amorphous Co₇₀Hf₁₅Si₁₅", "nominal_atomic_percent": {"Co": 70.0, "Hf": 15.0, "Si": 15.0}, "how_its_cells_were_made": "The learned potential PET-OMat-S 1.0 cooled 4 melts of about 100 atoms (starting temperature 2200 to 2300 K) at 24 to 25 K/ps, with its pressure corrected to DFT's, to 45% of their starting temperature, and then to 300 K in a few ps. VASP, in r²SCAN at one k-point, with collinear spin from a ferromagnetic start, then relaxed each glass's atoms and volume at 0 K. So fast a quench leaves more disorder than a real glass has, and the composition may really crystallise or unmix.", "cell": "Number 1 of 4. One cell's values scatter about the glass's.", "atoms_in_the_cell": {"Co": 70, "Hf": 15, "Si": 15}, "structure": {"method": "A learned potential's quench, relaxed in r²SCAN by VASP.", "cubic_cell_side_angstrom": 10.739, "positions_angstrom": {"Co": [[10.54, 7.73, 1.84], [7.63, 3.61, 5.76], [1.08, 10.2, 6.78], [1.13, 3.2, 3.24], [8.33, 1.16, 1.93], [8.45, 5.71, 6.22], [4.23, 2.84, 8.32], [0.68, 0.49, 4.67], [0.34, 1.8, 6.72], [5.24, 6.7, 9.03], [9.6, 3.49, 2.14], [10.23, 10.2, 0.64], [0.43, 5.46, 2.18], [7.96, 4.67, 3.62], [1.81, 9.72, 9.41], [6.75, 8.56, 3.43], [4.47, 7.58, 6.77], [4.94, 0.7, 7.55], [6.06, 1.67, 9.83], [6.14, 6.93, 4.95], [5.23, 2.71, 5.8], [2.87, 2.14, 1.51], [6.31, 4.33, 9.44], [1.27, 1.08, 10.7], [6.83, 2.44, 3.62], [1.94, 5.87, 7.17], [10.42, 8.75, 5.66], [0.14, 6.39, 5.89], [1.27, 3.65, 5.49], [2.58, 4.52, 1.93], [4.52, 3.16, 10.73], [0.27, 1.29, 2.27], [1.83, 5.68, 4.16], [2.18, 7.91, 5.98], [0.58, 7.92, 8.08], [4.87, 3.61, 2.32], [5.43, 1.46, 1.45], [7.85, 6.28, 8.72], [2.4, 6.95, 1.88], [2.94, 7.47, 8.51], [4.26, 5.89, 3.09], [2.92, 8.01, 10.68], [2.02, 1.21, 8.38], [2.49, 1.08, 3.42], [5.76, 4.56, 4.33], [8.92, 8.8, 9.33], [6.11, 10.14, 10.61], [2.53, 9.84, 4.71], [3.86, 6.0, 5.36], [10.59, 2.92, 9.03], [8.21, 2.17, 9.56], [3.38, 3.72, 4.18], [9.65, 6.62, 10.29], [1.67, 3.61, 7.84], [8.34, 4.1, 8.21], [10.16, 4.69, 4.33], [9.34, 4.32, 10.45], [4.92, 9.1, 8.66], [0.83, 3.4, 0.8], [3.57, 7.97, 3.89], [9.39, 0.09, 6.03], [6.84, 7.89, 7.25], [3.19, 9.8, 7.38], [10.23, 5.57, 8.16], [7.06, 6.21, 0.2], [7.44, 0.06, 4.09], [1.01, 7.86, 3.84], [3.61, 5.05, 8.77], [4.45, 10.29, 3.05], [8.79, 1.97, 7.22]], "Hf": [[2.93, 1.5, 5.97], [9.38, 2.15, 4.36], [3.8, 0.42, 10.22], [4.54, 5.59, 0.48], [10.28, 0.19, 8.76], [5.91, 5.21, 7.02], [1.92, 9.72, 1.83], [5.2, 9.71, 5.51], [7.14, 3.58, 1.14], [8.99, 7.04, 4.02], [4.96, 8.36, 1.42], [8.2, 8.36, 1.18], [7.24, 10.45, 8.05], [9.71, 9.95, 3.3], [1.32, 5.64, 10.16]], "Si": [[6.52, 2.58, 7.78], [8.91, 5.72, 1.61], [6.55, 6.28, 2.51], [2.41, 3.0, 9.93], [6.58, 10.4, 2.09], [6.74, 8.18, 9.71], [3.43, 4.1, 6.46], [8.2, 0.09, 10.58], [9.18, 7.66, 7.28], [9.85, 1.91, 0.37], [7.0, 1.3, 5.78], [7.89, 9.06, 5.51], [0.37, 8.34, 10.44], [4.66, 1.73, 3.72], [10.03, 3.93, 6.6]]}}, "density": {"method": "The volume that VASP's r²SCAN gave after the learned potential's quench.", "known_error": "Against 31 measured amorphous metals it was 3% high on average, and its root-mean-square error in a change was 9%.", "g_per_cm3": 9.69}}